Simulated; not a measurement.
{"formula": "TaMn8Ru3", "space_group": "P3m1", "property": "Mössbauer parameters", "of": {"nucleus": "99Ru"}, "method": {"name": "r²SCAN", "program": "dft", "known_error": "In our tests its isomer shifts missed 11 measured ones by 0.06 mm/s on average, of a range of 1.9."}, "notes": ["The parameters are for atoms at rest. Velocities are for the γ ray of 89.4 keV. The coupling is eQVzz, for the excited level's tabulated quadrupole moment Q of +231 mb (Stone, IAEA, INDC(NDS)-0833, 2021). A site's number counts its element's sites in the structure's order.", "The hyperfine field rests on the calculated magnetic order, leaves out its orbital and dipolar parts, which can be as large, and isn't given as a value. In our tests on two oxides, with parallel spins, it was 0.9 and 2.9 times the measured one.", "The isomer shift is against Ru metal, from the density at the nucleus by a straight line that is fitted to the measured shifts of 11 sites. Four of those are complex ions, which we calculated in salts of our own choice. We haven't compared this nucleus's calculated couplings with measured ones.", "Spin–orbit coupling is left out, which can move the gradients at and beside Ta. In our tests it moved some heavy elements' by next to nothing, and Bi's in Bi₂Se₃ by over half.", "The gradients are those of the magnetic state, whose order, uneven filling of the orbitals or slight distortion can give a site a gradient or an asymmetry that the structure's symmetry forbids.", "Where the asymmetry is near 1, the signs and Vzz's axis say little.", "The remaining notes are on the crystal's structure and ground state.", "A non-collinear magnetic order, of which none was calculated, may be lower.", "r²SCAN can give a metal moments that are too large, or that the real one lacks, and can choose the wrong order."], "caution": "Some of these results are doubtful; see the notes after them.", "values": {"sites": {"Ru1": {"isomer_shift_mm_per_s": -0.17, "quadrupole_coupling_mm_per_s": 0.13, "Vzz_1e21_V_per_m2": 1.73, "asymmetry": 0.05, "Vzz_axis": "towards a neighbouring Mn", "contact_hyperfine_field_T": null}, "Ru2": {"isomer_shift_mm_per_s": -0.18, "quadrupole_coupling_mm_per_s": 0.09, "Vzz_1e21_V_per_m2": 1.13, "asymmetry": 0.62, "Vzz_axis": "at 68° to its shortest bond (to Mn)", "contact_hyperfine_field_T": null}, "Ru3": {"isomer_shift_mm_per_s": -0.24, "quadrupole_coupling_mm_per_s": 0.16, "Vzz_1e21_V_per_m2": 2.08, "asymmetry": 1.0, "contact_hyperfine_field_T": null}}, "mean_isomer_shift_mm_per_s": -0.2}, "structure": {"cell": {"a": 4.834, "c": 7.801}, "sites": [["Ta", "1a", 0, 0, 0], ["Mn", "1b", "1/3", "2/3", 0.0677], ["Mn", "1b", "1/3", "2/3", 0.5684], ["Mn", "3d", 0.1598, 0.8402, 0.3217], ["Mn", "3d", 0.5074, 0.4926, 0.813], ["Ru", "1a", 0, 0, 0.6459], ["Ru", "1c", "2/3", "1/3", 0.1354], ["Ru", "1c", "2/3", "1/3", 0.4975]], "relaxed_in": "r²SCAN", "starting_structure": "a calculated one from the Alexandria database"}, "ground_state": {"method": "r²SCAN", "program": "dft", "energy_above_hull_meV_per_atom": 196, "magnetic_order": "antiferromagnetic"}, "notes_on_the_results": {"notes": ["At Ru1 the calculation gives a contact hyperfine field of size 4.8 T.", "At Ru2 the calculation gives a contact hyperfine field of size 2.1 T.", "At Ru3 the asymmetry is so near 1 that the quadrupole coupling and Vzz have no sign.", "At Ru3 the calculation gives a contact hyperfine field of size 3.7 T.", "By Löwdin's projections, Ru1's d orbitals hold 7.40 electrons, and dxy + dx²−y² − (dxz + dyz)/2 − dz² is +0.03, with z along the axis of Vzz; Ru2's d orbitals hold 7.38 electrons, and dxy + dx²−y² − (dxz + dyz)/2 − dz² is +0.03, with z along the axis of Vzz; Ru3's d orbitals hold 7.41 electrons, and dxy + dx²−y² − (dxz + dyz)/2 − dz² is 0.00, with z along the axis of Vzz. These counts move charge from anions to cations, so they compare only between sites with like neighbours, and to about 0.03 electron. A positive imbalance makes Vzz more positive, but uneven p orbitals, which aren't counted, often outweigh it.", "The remaining notes are on the crystal's structure and ground state.", "In its magnetic order, a distortion strains the crystal by up to 0.7% and shifts atoms by up to 0.08 Å, which is averaged out in the structure that is given."]}, "run_times": {"this_property": ["r²SCAN single point with electric field gradients, 2 runs (24 atoms, spin-polarised): 6.5 min (294 k-points) and 29 min (560 k-points) on 16 vCPUs (AMD EPYC).", "r²SCAN single point (24 atoms, 294 k-points, spin-polarised): 5.3 min on 16 vCPUs (AMD EPYC).", "Together these used 11 vCPU-hours."]}}